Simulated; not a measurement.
{"title": "Dissociative adsorption, on Mo(110), with half a layer of O in threefold hollows (2×1): SiH₃(NiPr₂) dissociates at its bond to NiPr₂", "sort": "dissociative adsorption", "process": "Steps of this sort occur in chemical vapour and atomic layer deposition. These molecules and this surface are one of many combinations that were calculated for comparison, and need not be a working process.", "equation": "SiH₃(NiPr₂) → SiH₃* + NiPr₂*", "notation": "A star marks what is bound to the surface. NiPr₂ is diisopropylamido.", "surface": "Mo(110), with half a layer of O in threefold hollows (2×1)", "molecules": ["SiH₃(NiPr₂), (diisopropylamino)silane (DIPAS)"], "series": [{"series": "on several surfaces: SiH₃(NiPr₂) dissociates at its bond to NiPr₂", "what_changes": "the surface", "here": "Mo(110), with half a layer of O in threefold hollows (2×1)"}], "method": {"slab": "The slab was cut from the bulk crystal, with 4 atomic layers. The lowest 2 are held at the bulk's places. The cell has r²SCAN+rVV10's own lattice constants. The pattern of O is borrowed from W(110). For this record DFT relaxed all but the 32 held atoms of the slab's 72 (Mo₆₄O₈), in a periodic cell of 10.89 by 10.89 Å at 109° (1.12 nm²) that is 25 Å high.", "dft": "Plane-wave PAW DFT in our DFT code, with a cutoff of 540 eV (around which the plane waves fade out), a 3×3 mesh of k-points centred on Γ, Gaussian smearing of 0.2 eV and a dipole correction. Each gas is one molecule in a box, at the same cutoff. Structures were converged on r²SCAN+rVV10's own forces, to 0.03 eV/Å unless a doubt says otherwise, by our optimiser, in which a learned potential only chooses the next point. Each energy is then a single point with a search for lower electronic states, magnetic ones included. The values in rev-vdW-DF2 and RPBE are such single points on r²SCAN+rVV10's structures, and not those methods' own minima or saddles. RPBE has no dispersion term, so can put a state that dispersion binds, as it does a large adsorbed molecule, far too high.", "search": "Paths were searched with the potential PET-MAD (PET-MAD-S 1.6, learned from r²SCAN without spin), with D3(BJ) added. From 9 choices of reacting atoms it relaxed 198 poses with the bonds half made, tried to climb from 33 of them to saddles, and drove the bonds from 20 other starts, and found 9 paths, repeats included. The choices were of these sorts: with the molecule's Si brought to an O atom bonded to three Mo, and its N to a Mo atom bonded to ten Mo and one O; with the molecule's Si brought to an O atom bonded to three Mo, and its N to a Mo atom bonded to ten Mo and two O; over one Mo atom; with the molecule's Si brought to a Mo atom bonded to ten Mo and one O, and its N to a Mo atom bonded to ten Mo and one O; with the molecule's Si brought to a Mo atom bonded to ten Mo and two O, and its N to a Mo atom bonded to ten Mo and one O; with the molecule's Si brought to a Mo atom bonded to ten Mo and one O, and its N to a Mo atom bonded to ten Mo and two O; with only the ligand brought to a Mo atom bonded to ten Mo and one O. A second learned potential made 160 further searches for saddles and relaxed 200 poses of the adsorbed gas. 6 of the lowest paths were then tried in DFT. The record gives one that runs downhill from the gas if there is one, and otherwise the lowest, preferring those without side reactions. Each saddle has a negative curvature in DFT, and was followed down on both sides. A lower path, or another reaction altogether, may exist. Any barrier between the gas and the path's start wasn't searched for in DFT.", "zero_point_terms": "They are harmonic, from the vibrations of 13 atoms at and around the reacting bonds, with all the others held. Each is for r²SCAN+rVV10's own states, and needn't suit a method whose value is between others. None is given for a value whose free molecule isn't wholly among those atoms.", "warnings": "The optimiser's points go through the program's interface for dynamics, which can warn of a trajectory's energy whenever the search jumps to an unrelated structure. A real change of electronic state at a given structure shows against its single point, and is then listed as a doubt."}, "known_errors": ["This sort of step missed our check against measurements. Against 10 barriers from the gas to the dissociation of H₂, CH₄ and NH₃ on elemental metals, derived from experiments, r²SCAN+rVV10 was off by 0.34 eV on average (55% of their mean size), and too low in 9. Of 24 differences over 0.3 eV between those cases, r²SCAN+rVV10 had the right sign in 24, and was off by 0.26 eV (35%) on average. Most of the references are for a rigid face, where ours relaxes. That of H₂ on Ru is on the way in from the gas, where ours is a later saddle. No precursor was checked.", "In 97 random steps of this kind, searched with one potential, a second search with twice the tries found a path more than 0.1 eV lower, or one with no barrier, in 16, where barriers averaged 0.9 eV. Three slower ones hadn't ended, and neither search can find a mechanism that wasn't among its routes.", "On our structures, mostly of non-metals, VASP's single points repeated 133 of r²SCAN+rVV10's barriers to 0.008 eV on average (1% of their mean size), and 159 reaction energies to 0.012 eV (1%). A finer k-mesh moved such values by under 0.01 eV on average (under 1%), and by 0.17 eV at most.", "Energies are electronic ones, extrapolated to no smearing, with no zero-point, thermal or entropy terms and no spin–orbit coupling. They hold for this slab and coverage, and the slab's size wasn't varied for this case."], "doubts": ["Some of these results are doubtful; see the notes after them."], "reacting_bonds": {"site_and_mechanism": "with the molecule's Si brought to an O atom bonded to three Mo, and its N to a Mo atom bonded to ten Mo and two O", "bonds_to_break": ["Si73–N80"], "pairs_that_the_search_drew_together": ["Si73–O65", "N80–Mo54"]}, "outcome": "One saddle was found on the path.", "values": [{"quantity": "barrier", "definition": "The energy of the saddle less that of the adsorbed complex. The path itself starts 0.45 eV above the latter, and no barrier between those two was calculated.", "eV": {"r²SCAN+rVV10": 1.64, "rev-vdW-DF2": 1.73, "RPBE": 2.79}, "agreement": "The slab's 2 methods with dispersion span 0.09 eV, or 5% of r²SCAN+rVV10's value.", "zero_point_term_to_add_eV": {"r²SCAN+rVV10": -0.05}}, {"quantity": "saddle's energy from the gas", "definition": "The energy of the saddle less that of the reactants apart. It's negative where the saddle lies below the gas's level.", "eV": {"r²SCAN+rVV10": 0.48, "rev-vdW-DF2": 0.7, "RPBE": 2.91}, "agreement": "The slab's 2 methods with dispersion agree on the sign, and span 0.22 eV, or 46% of r²SCAN+rVV10's value. RPBE, without dispersion, has the same sign as r²SCAN+rVV10."}, {"quantity": "reverse barrier", "definition": "The energy of the saddle less that of the path's end.", "eV": {"r²SCAN+rVV10": 0.86, "rev-vdW-DF2": 0.78, "RPBE": 0.66}, "agreement": "The slab's 2 methods with dispersion span 0.08 eV, or 9% of r²SCAN+rVV10's value.", "zero_point_term_to_add_eV": {"r²SCAN+rVV10": -0.02}}, {"quantity": "largest rise", "definition": "Each method's own largest rise from one state to a later one, between the reactants and the products, among the states that it calculated. In r²SCAN+rVV10 it's from the adsorbed complex to the saddle.", "eV": {"r²SCAN+rVV10": 1.64, "rev-vdW-DF2": 1.73, "RPBE": 2.91}, "agreement": "The slab's 2 methods with dispersion span 0.09 eV, or 5% of r²SCAN+rVV10's value.", "zero_point_term_to_add_eV": {"r²SCAN+rVV10": -0.05}}, {"quantity": "adsorption energy", "definition": "The energy of the adsorbed complex less that of the reactants apart. It's negative where the gas binds, before it reacts. Places near the reacting sites were searched, and DFT also began from the lowest pose of a separate search over the whole face.", "eV": {"r²SCAN+rVV10": -1.16, "rev-vdW-DF2": -1.03, "RPBE": 0.12}, "agreement": "The slab's 2 methods with dispersion agree on the sign, and span 0.13 eV, or 11% of r²SCAN+rVV10's value. RPBE, without dispersion, has the opposite sign to r²SCAN+rVV10."}, {"quantity": "reaction energy", "definition": "The energy of the path's end less that of the reactants apart. It's negative where the step releases energy. The product is the minimum in which this path ends, and may not be the lowest.", "eV": {"r²SCAN+rVV10": -0.38, "rev-vdW-DF2": -0.08, "RPBE": 2.25}, "agreement": "The slab's 2 methods with dispersion agree on the sign, and span 0.30 eV, or 79% of r²SCAN+rVV10's value. RPBE, without dispersion, has the opposite sign to r²SCAN+rVV10."}, {"quantity": "reaction energy to the lowest product found", "definition": "The same equation's energy, to the lowest product of a separate search over sites and conformers, which a learned potential proposed and DFT relaxed. No path to that product was calculated. This case's series take this value. Its route or site, before it relaxed: with the molecule's Si brought to a Mo atom bonded to ten Mo and two O, and its N to a Mo atom bonded to ten Mo and one O. In it Si73 is bonded to H74, H76, H75 and O71; N80 is bonded to C78, C81, Mo49 and Mo61.", "eV": {"r²SCAN+rVV10": -1.39, "rev-vdW-DF2": -1.16, "RPBE": 1.07}, "agreement": "The slab's 2 methods with dispersion agree on the sign, and span 0.23 eV, or 17% of r²SCAN+rVV10's value. RPBE, without dispersion, has the opposite sign to r²SCAN+rVV10."}], "rate_constants": {"about": "log₁₀ of rates in s⁻¹ over one saddle at one site, by harmonic transition-state theory. Each takes its method's energies, and r²SCAN+rVV10's quantum vibrations of the atoms that the zero-point terms cover, with those under 50 cm⁻¹ raised to that. The spread is that of the methods with dispersion. It isn't the whole error, since tunnelling, other paths, anharmonic motion and the other atoms' entropy are left out. None is given where a barrier is too low for the theory, or from a molecule that the method binds by under 3kT. They haven't been checked against measurements, and aren't rates of growth or etching.", "tables": [{"of": "From the adsorbed complex over the saddle. The molecule can desorb instead, so this doesn't rank gases by how readily they react.", "rates": [{"celsius": 100, "log10_per_second": {"r²SCAN+rVV10": -8.6, "rev-vdW-DF2": -9.8, "RPBE": null}, "spread_in_decades": 1.2}, {"celsius": 200, "log10_per_second": {"r²SCAN+rVV10": -4.0, "rev-vdW-DF2": -5.0, "RPBE": null}, "spread_in_decades": 1.0}, {"celsius": 300, "log10_per_second": {"r²SCAN+rVV10": -1.0, "rev-vdW-DF2": -1.8, "RPBE": null}, "spread_in_decades": 0.8}, {"celsius": 400, "log10_per_second": {"r²SCAN+rVV10": 1.1, "rev-vdW-DF2": 0.4, "RPBE": null}, "spread_in_decades": 0.7}]}, {"of": "Backwards from the path's end over the saddle.", "rates": [{"celsius": 100, "log10_per_second": {"r²SCAN+rVV10": 0.9, "rev-vdW-DF2": 1.9, "RPBE": 3.5}, "spread_in_decades": 1.0}, {"celsius": 200, "log10_per_second": {"r²SCAN+rVV10": 3.3, "rev-vdW-DF2": 4.1, "RPBE": 5.4}, "spread_in_decades": 0.8}, {"celsius": 300, "log10_per_second": {"r²SCAN+rVV10": 4.9, "rev-vdW-DF2": 5.5, "RPBE": 6.6}, "spread_in_decades": 0.6}, {"celsius": 400, "log10_per_second": {"r²SCAN+rVV10": 6.0, "rev-vdW-DF2": 6.5, "RPBE": 7.4}, "spread_in_decades": 0.5}]}]}, "notes": ["rev-vdW-DF2's values are less sure, since the program warned of the adsorbed complex (density in vacuum).", "RPBE's values are less sure, since the program warned of the adsorbed complex (density in vacuum)."], "states": {"about": "All of these are r²SCAN+rVV10's, unless a key names another method. An atom's number is its place in the cell, and a bonded neighbour is any atom within about 1.3 times the sum of the covalent radii, which at a saddle can be a mere contact. Energies count from the surface before the step, with any arriving gas far away. An imaginary wavenumber is from DFT's curvature along a direction that the optimiser's model gave, so its size is a lower limit. Stiff vibrations are the harmonic ones above 1300 cm⁻¹, of the atoms around the reacting bonds alone. Where a molecule has no bound empty level, its LUMO is a state of its box. A d band's centre is taken from 10 eV below the Fermi level to 5 eV above. The dipole is the whole cell's, and is positive where its positive end is on top.", "in_order": [{"state": "the surface before the step", "is": "a minimum", "bonded_neighbours_Å": {"Mo54": "O65 2.04, O66 2.05, 10 Mo at 2.60 to 3.17", "O65": "Mo49 2.02, Mo54 2.04, Mo53 2.05"}, "bader_charges_e": {"Mo54": 0.62, "O65": -1.09}, "work_function_eV": 5.17, "d_band_centres_from_the_fermi_level_eV": {"Mo54": -0.45}, "dipole_e_Å": -0.25}, {"state": "the arriving gas", "is": "a molecule of SiC₆H₁₇N", "lengths_Å": {"Si73–N80": 1.72}, "stiff_vibrations_per_cm": [1375, 1408, 2146, 2210, 2216, 3000, 3030], "bonded_neighbours_Å": {"Si73": "H75 1.48, H76 1.48, H74 1.49, N80 1.72", "N80": "C78 1.47, C81 1.47, Si73 1.72"}, "bader_charges_e": {"Si73": 2.9, "N80": -1.54}, "homo_lumo_gap_eV": {"r²SCAN+rVV10": 4.97}}, {"state": "the adsorbed complex", "is": "a minimum off the path, the lowest that was found with the gas whole and none of the step's bonds parted, which may lie at another site", "energy_eV": -1.16, "lengths_Å": {"Si73–N80": 1.69, "H74–Mo57": 1.93, "Si73–Mo57": 3.19}, "stiff_vibrations_per_cm": [1376, 1415, 1655, 2253, 2295, 2984, 3045], "bonded_neighbours_Å": {"Mo57": "H74 1.93, O69 2.09, 10 Mo at 2.60 to 3.21, Si73 3.19", "Si73": "H75 1.47, H76 1.48, H74 1.60, N80 1.69, Mo57 3.19", "H74": "Si73 1.60, Mo57 1.93", "N80": "C81 1.48, C78 1.48, Si73 1.69"}, "bader_charges_e": {"Mo57": 0.44, "Si73": 2.86, "H74": -0.67, "N80": -1.54, "sum over the atoms from the gas": 0.14}, "work_function_eV": 4.16, "dipole_e_Å": 0.38, "other_bonds_since_the_reactants": "Mo57–Si73 and Mo57–H74 formed"}, {"state": "the path's start", "is": "a minimum", "energy_eV": -0.71, "lengths_Å": {"Si73–N80": 1.74, "Si73–O65": 3.22, "N80–Mo54": 3.96}, "stiff_vibrations_per_cm": [1317, 1350, 2157, 2194, 2270, 2722, 2941], "bonded_neighbours_Å": {"Mo54": "O65 2.04, O66 2.05, 10 Mo at 2.60 to 3.17", "O65": "Mo49 2.02, Mo54 2.04, Mo53 2.05", "Si73": "H75 1.47, H76 1.49, H74 1.49, N80 1.74", "N80": "C81 1.47, C78 1.48, Si73 1.74"}, "bader_charges_e": {"Mo54": 0.63, "O65": -1.1, "Si73": 2.9, "N80": -1.51, "sum over the atoms from the gas": 0.04}, "work_function_eV": 4.69, "dipole_e_Å": 0.05}, {"state": "the saddle", "is": "a saddle", "energy_eV": 0.48, "lengths_Å": {"Si73–N80": 2.57, "Si73–O65": 1.72, "N80–Mo54": 2.34}, "imaginary_wavenumber_per_cm": 141, "stiff_vibrations_per_cm": [1360, 1375, 2111, 2239, 2263, 2517, 3033], "bonded_neighbours_Å": {"Mo54": "O66 2.06, O65 2.17, N80 2.34, 10 Mo at 2.52 to 3.45", "O65": "Si73 1.72, Mo49 2.12, Mo53 2.13, Mo54 2.17", "Si73": "H76 1.47, H74 1.47, H75 1.50, O65 1.72", "N80": "C81 1.49, C78 1.50, Mo54 2.34"}, "bader_charges_e": {"Mo54": 0.81, "O65": -1.43, "Si73": 2.89, "N80": -1.07, "sum over the atoms from the gas": 0.36}, "work_function_eV": 4.29, "dipole_e_Å": 0.29, "other_bonds_since_the_reactants": "Mo58–H91 formed"}, {"state": "the path's end", "is": "a minimum", "energy_eV": -0.38, "lengths_Å": {"Si73–N80": 3.9, "Si73–O65": 1.68, "N80–Mo54": 2.34}, "stiff_vibrations_per_cm": [1387, 1543, 2204, 2237, 2264, 2553, 3068], "bonded_neighbours_Å": {"Mo54": "O66 2.05, O65 2.24, N80 2.34, 10 Mo at 2.52 to 3.40", "O65": "Si73 1.68, Mo49 2.17, Mo53 2.23, Mo54 2.24", "Si73": "H74 1.48, H76 1.48, H75 1.48, O65 1.68", "N80": "C81 1.50, C78 1.50, Mo58 2.21, Mo54 2.34"}, "bader_charges_e": {"Mo54": 0.75, "O65": -1.47, "Si73": 2.91, "N80": -1.1, "sum over the atoms from the gas": 0.45}, "work_function_eV": 3.78, "dipole_e_Å": 0.61, "other_bonds_since_the_reactants": "Mo58–N80, Mo58–C81 and Mo58–H91 formed"}]}, "structures": {"about": "Positions in Å of the reacting groups and the atoms that hold them, with the vacuum along +z. The slab is periodic in its plane, so two bonded atoms may be printed a cell apart. The minima and saddles are r²SCAN+rVV10's.", "the path's start": "Mo49 3.51 5.21 12.63; Mo53 6.37 5.10 12.69; Mo54 5.46 7.67 12.70; Mo58 8.06 7.77 12.65; O65 4.93 6.04 13.81; Si73 4.65 6.63 16.95; H74 4.30 6.69 18.40; H75 4.88 5.22 16.62; H76 3.45 7.10 16.21; C77 4.64 9.56 17.17; C78 6.05 9.02 16.96; C79 6.75 9.89 15.92; N80 6.06 7.59 16.61; C81 7.39 7.05 16.26; C82 8.50 7.47 17.22; C83 7.43 5.54 16.13; H84 4.06 9.50 16.25; H85 4.10 9.03 17.96; H86 4.70 10.61 17.47; H87 6.60 9.15 17.91; H88 6.17 9.85 14.98; H89 7.77 9.60 15.71; H90 6.76 10.94 16.25; H91 7.66 7.46 15.25; H92 8.29 7.06 18.22; H93 8.61 8.55 17.31; H94 9.45 7.07 16.87; H95 6.68 5.15 15.44; H96 8.42 5.25 15.78; H97 7.26 5.06 17.10", "the saddle": "Mo49 3.48 5.21 12.55; Mo53 6.36 5.09 12.70; Mo54 5.59 7.69 13.02; Mo58 8.09 7.76 12.72; O65 4.87 5.89 14.00; Si73 4.32 5.93 15.63; H74 5.03 5.93 16.92; H75 3.68 4.57 15.60; H76 3.22 6.91 15.63; C77 4.55 8.99 16.74; C78 5.98 8.79 16.23; C79 6.50 10.13 15.73; N80 6.20 7.65 15.29; C81 7.52 7.00 15.55; C82 8.56 7.71 16.41; C83 7.46 5.55 16.04; H84 3.84 9.23 15.95; H85 4.19 8.13 17.30; H86 4.57 9.84 17.44; H87 6.56 8.55 17.12; H88 5.83 10.53 14.94; H89 7.51 10.06 15.33; H90 6.51 10.88 16.52; H91 8.05 6.86 14.56; H92 8.33 7.61 17.48; H93 8.70 8.76 16.18; H94 9.52 7.22 16.24; H95 6.79 4.91 15.47; H96 8.47 5.11 15.96; H97 7.16 5.51 17.08", "the path's end": "Mo49 3.48 5.23 12.54; Mo53 6.33 5.08 12.72; Mo54 5.56 7.65 12.96; Mo58 8.07 7.79 12.92; O65 4.80 5.89 14.13; Si73 3.93 5.62 15.54; H74 4.82 5.44 16.70; H75 3.14 4.38 15.36; H76 3.02 6.76 15.77; C77 5.74 8.40 16.93; C78 6.65 9.00 15.86; C79 6.02 10.32 15.44; N80 6.95 7.98 14.80; C81 7.92 6.99 15.37; C82 8.95 7.51 16.37; C83 7.42 5.63 15.89; H84 4.76 8.20 16.51; H85 6.15 7.48 17.35; H86 5.62 9.11 17.75; H87 7.60 9.28 16.31; H88 4.98 10.22 15.11; H89 6.62 10.90 14.74; H90 5.99 10.96 16.33; H91 8.56 6.65 14.50; H92 8.52 7.61 17.36; H93 9.41 8.45 16.06; H94 9.75 6.76 16.42; H95 6.68 5.16 15.27; H96 8.28 4.96 15.94; H97 7.02 5.73 16.90"}, "notes_on_the_results": {"doubts": ["Off the path, the search met a minimum at -1.31 eV in r²SCAN+rVV10, in which bonds have already changed (Si73–H75 parted). So there may be an easier way, and no value counts from it.", "The path's start lies 0.45 eV above the adsorbed complex. No path up to it was converged, so a higher saddle may lie there. Or a much easier way may start from that complex.", "Another proposed path, which might be lower, came to nothing in DFT. It reacted in another way first.", "One of the potential's lowest adsorbed complexes reacted as DFT relaxed it, by this step or another, so there may be a way with no barrier, or a deeper well before the saddle."]}, "run_times": ["search for the step's paths with the learned potential PET-MAD and D3(BJ) (97 atoms): 3,177 s on 16 vCPUs (AMD EPYC).", "first guesses at the step's saddles with the learned potential PET-MAD and D3(BJ) (97 atoms): 309 s on 16 vCPUs (Intel Xeon).", "searches for saddles and their ends with a learned potential, and not DFT, 3 runs (97 atoms): 42 to 193 s each on one shared H100.", "turning groups about their bonds, with no energies: 3 s on 4 vCPUs (AMD EPYC).", "relaxations with a learned potential, and not DFT, 2 runs (97 atoms): 35 to 67 s each on one shared H100.", "checks of the proposed structures with the learned potential PET-MAD and D3(BJ), 2 runs (97 atoms): 23 to 138 s each on 8 vCPUs (AMD EPYC, Intel Xeon).", "r²SCAN+rVV10 relaxation in our DFT code, with the learned potential PET-MAD choosing the steps, 10 runs (72 to 97 atoms): 118 to 1,003 s each on 16 vCPUs (AMD EPYC, AMD EPYC 9755, Intel Xeon).", "r²SCAN+rVV10 single point in our DFT code, with a search for lower electronic states, 13 runs (72 to 97 atoms): 736 to 3,210 s each on 16 vCPUs (AMD EPYC, AMD EPYC 9755, Intel Xeon, Intel Xeon 6975P-C).", "r²SCAN+rVV10 relaxation of a molecule in our DFT code, with the learned potential PET-MAD choosing the steps (25 atoms): 45 s on 8 vCPUs (AMD EPYC).", "r²SCAN+rVV10 single point of a molecule in our DFT code, with a search for lower electronic states (25 atoms): 52 s on 8 vCPUs (AMD EPYC).", "r²SCAN+rVV10 search for saddles and their ends in our DFT code, with the learned potential PET-MAD choosing the steps (97 atoms): 8,244 s on 16 vCPUs (AMD EPYC).", "search for the lowest product with the learned potential PET-MAD and D3(BJ) (97 atoms): 430 s on 16 vCPUs (Intel Xeon).", "rev-vdW-DF2 single point in our DFT code, with a search for lower electronic states, 2 runs (72 to 97 atoms): 450 to 614 s each on 16 vCPUs (AMD EPYC, Intel Xeon).", "RPBE single point in our DFT code, with a search for lower electronic states, 2 runs (72 to 97 atoms): 341 to 691 s each on 16 vCPUs (AMD EPYC, Intel Xeon).", "rev-vdW-DF2 single point of a molecule in our DFT code, with a search for lower electronic states (25 atoms): 30 s on 8 vCPUs (AMD EPYC).", "RPBE single point of a molecule in our DFT code, with a search for lower electronic states (25 atoms): 18 s on 8 vCPUs (AMD EPYC).", "rev-vdW-DF2 single points on 4 structures in our DFT code, with a search for lower electronic states (97 atoms): 3,102 s on 16 vCPUs (AMD EPYC 9755).", "RPBE single points on 4 structures in our DFT code, with a search for lower electronic states (97 atoms): 2,832 s on 16 vCPUs (AMD EPYC 9755).", "r²SCAN+rVV10 force constants by finite differences in our DFT code, 5 runs (72 to 97 atoms): 729 to 7,722 s each on 16 vCPUs (AMD EPYC, AMD EPYC 9755).", "r²SCAN+rVV10 force constants by finite differences in our DFT code (25 atoms): 403 s on 8 vCPUs (AMD EPYC).", "search for paths from the adsorbed complex with the learned potential PET-MAD and D3(BJ) (97 atoms): 2,985 s on 8 vCPUs (AMD EPYC 9755)."]}